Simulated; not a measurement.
{"material": "amorphous HfAl₂O₅", "defect": "H in place of O", "method": "These results are calculated by density functional theory, in the hybrid HSE06 unless a key names another functional. The film is modelled by 6 periodic cells, with no surface, which were chosen from 8 for a low energy and a wide gap. First the learned potential PET-MAD-S 1.6 quenched them from the melt at about 70 K/ps, with springs to keep hot anions from pairing. r²SCAN then aged each by keeping whichever of over 100 local disturbances lowered it, and r²SCAN+rVV10 relaxed it to zero stress. Plain r²SCAN then relaxed its atoms once more. Each site is a random O atom of a cell. The film only relaxes about the defect, and isn't melted or annealed with it, so an impurity that was there during growth may be bonded otherwise. Our plane-wave PAW DFT code relaxed each charge at fixed volume and spin, first in r²SCAN (500 eV) from distorted starts and from the neighbouring charges' structures, and then in HSE06 (450 eV) from the best of those, at the k-point (¼, ¼, ¼), with Γ too for the band edges. Spin–orbit coupling and zero-point motion are left out. Charged cells have Kumagai and Oba's correction, and vertical levels that of Gake et al., both in our own code, with the film's dielectric constants from perturbation theory in r²SCAN, at Γ in one to three of its cells.", "known_error": "In our tests, mostly on vacancies, H and main-group guests in oxides and nitrides, a site's thermodynamic level in HSE06 moved by 0.05 eV in VASP at the same structures (root mean square), by 0.2 in a cell four times as large, and by 0.2 with 60% more starts, which moved a mean of six sites by 0.1. Most hardly moved, and a few by 1 eV or more. Those starts moved HSE06's vertical levels by 0.4 eV, and formation energies in both HSE06 and r²SCAN by 0.2, apart from two sites in Si₃N₄. Where we compared them, HSE06's gaps of such cells lay from about 1.5 eV under measured ones (SiO₂ and AlN) to about 1 over (Nb₂O₅), so whether a level near an edge is in a real film's gap isn't settled.", "check_against_measurements": "In HSE06, eleven vertical levels in amorphous oxides were 0.9 eV from measured absorption, photoemission and detrapping energies (root mean square), which misses our bar of 0.6, though an absorption also has the attraction that these leave out. The error in a change was 1.2 eV, against 2.1 for predicting none. HSE06's thermodynamic levels in two silicate glasses failed against redox potentials in melts: under 80% of pairs were in order, and changes were worse than predicting none. A melt compensates each charge and these cells don't, and the errors follow the defect's charge, by about 1 eV for each unit.", "definitions": "A level is the Fermi level at which two relaxed charges are equal in energy, whatever barrier lies between them. A vertical level keeps the atoms of its first charge, and has no attraction between electron and hole. Each method's edges are its own highest filled and lowest empty levels of the same cell with nothing added. They can be tail states, and they and the film's own traps can lie on the miscoordinated atoms that a fast quench leaves. U is the level at which a charge gains an electron less that at which it loses one. It is given only at sites where every carrier is on or beside the defect, so its mean needn't be the difference of the mean levels. A carrier counts as spread if under about half of it lies in a sphere of 15 atoms' volume. So small a cell can't hold a shallow, hydrogen-like state. A state with no unpaired electron is spin-restricted. Each method has its own state of each charge, which is the lowest that it found, except that one with a spread carrier has to be 0.7 eV lower to count, and one with a carrier trapped elsewhere 0.5 eV. Charges that weren't tried can be lower, as the film itself can trap further carriers. A bond is any contact within 0.45 Å of the covalent radii's sum that no third atom bridges at over 80°. Formation energies have the Fermi level at the method's own valence edge, and exchange atoms with H₂ molecules and O₂ molecules. They leave out what the glass itself gained, where undoing the defect shows a gain. An atom's spin or share is that in its Voronoi cell.", "charges_tried": ["+1", "0", "−1"], "site": "1 of 6", "place_angstrom": [8.76, 8.59, 6.32], "bonds_of_the_O_that_was_there_in_r2scan": "Al at 1.79, Al at 1.80, Hf at 2.07 Å", "the_host_cells_atoms_by_number_of_bonds_in_r2scan": {"Al": {"4": 7, "5": 19, "6": 2}, "Hf": {"5": 1, "6": 4, "7": 8, "8": 1}, "O": {"2": 2, "3": 48, "4": 20}}, "structure_before_relaxing_made_from_the_r2scan_host": {"lattice_angstrom": [[10.701, 0.429, -0.087], [0.432, 10.55, 0.058], [-0.091, 0.06, 11.03]], "positions_angstrom": {"Al1": [8.18, 1.33, 3.96], "Al2": [1.84, 8.14, 5.42], "Al3": [6.03, 7.65, 1.26], "Al4": [7.5, 6.1, 3.25], "Al5": [4.05, 1.26, 1.24], "Al6": [1.04, 1.0, 4.58], "Al7": [5.02, 3.07, 10.17], "Al8": [5.67, 1.06, 7.17], "Al9": [3.54, 5.79, 11.49], "Al10": [9.41, 4.62, 0.32], "Al11": [4.93, 4.91, 3.36], "Al12": [7.87, 7.43, 9.69], "Al13": [9.04, 1.75, 6.68], "Al14": [6.92, 3.25, 7.72], "Al15": [5.75, 8.58, 8.24], "Al16": [3.57, 0.97, 8.9], "Al17": [7.53, 7.32, 6.59], "Al18": [1.52, 2.68, 6.97], "Al19": [4.56, 9.72, 5.93], "Al20": [3.55, 9.8, 3.42], "Al21": [8.38, 9.15, 2.15], "Al22": [6.75, 5.09, 10.49], "Al23": [5.56, 7.41, 4.66], "Al24": [1.27, 4.99, 5.55], "Al25": [7.17, 3.0, 2.05], "Al26": [10.53, 2.21, 2.16], "Al27": [9.54, 9.46, 4.95], "Al28": [5.02, 1.67, 4.08], "Hf29": [1.59, 10.29, 7.63], "Hf30": [3.28, 8.94, -0.15], "Hf31": [6.68, 10.73, 10.71], "Hf32": [8.6, 4.65, 5.59], "Hf33": [10.26, 10.85, 10.45], "Hf34": [10.01, 4.77, 8.39], "Hf35": [0.98, 8.99, 2.26], "Hf36": [10.34, 6.63, 2.71], "Hf37": [1.98, 3.88, 2.41], "Hf38": [4.54, 4.37, 6.23], "Hf39": [2.85, 7.07, 8.22], "Hf40": [10.35, 7.93, 7.48], "Hf41": [1.39, 2.87, 10.62], "Hf42": [0.49, 6.99, 10.68], "O43": [7.77, 4.12, 0.75], "O44": [2.21, -0.12, 9.38], "O45": [5.91, 6.91, 2.87], "O46": [2.28, 8.47, 3.8], "O47": [3.92, 5.57, 7.66], "O48": [8.78, 2.19, 2.43], "O49": [4.36, 7.45, 0.81], "O50": [1.09, 3.23, 8.57], "O51": [11.25, 6.41, 8.71], "O52": [6.91, 9.18, 9.52], "O53": [6.84, 9.27, 1.28], "O54": [7.34, 1.5, 7.35], "O55": [7.25, 6.62, 4.98], "O56": [9.96, 6.26, 0.68], "O57": [0.4, 1.39, 6.24], "O58": [4.9, 4.82, 10.82], "O59": [1.22, 8.4, 8.51], "O60": [2.63, 2.28, 1.32], "O61": [0.47, 9.01, 6.15], "O62": [5.11, 2.75, 7.21], "O63": [5.61, 2.14, 0.77], "O64": [2.95, 10.68, 4.95], "O65": [8.56, 2.8, 5.08], "O66": [6.7, 4.52, 6.45], "O67": [4.15, 0.7, 2.89], "O68": [4.6, 5.9, 4.83], "O69": [1.1, 2.42, 3.57], "O70": [1.18, 7.02, 1.69], "O71": [2.02, 4.62, 0.33], "O72": [8.42, 10.05, 3.61], "O73": [3.07, 8.68, 6.64], "O74": [6.48, 3.74, 9.33], "O75": [4.26, 8.16, 9.1], "O76": [5.04, 10.22, 7.71], "O77": [9.79, 9.53, 1.17], "O78": [8.03, 0.95, 10.65], "O79": [5.19, 0.65, 5.5], "O80": [3.66, 5.06, 2.17], "O81": [6.91, 6.78, 0.01], "O82": [4.58, 10.53, 11.15], "O83": [8.78, 3.42, 7.53], "O84": [1.17, 5.21, 3.82], "O85": [10.11, 3.74, 10.13], "O86": [3.32, 2.5, 9.88], "O87": [9.06, 6.25, 7.04], "O88": [5.36, 1.34, 9.22], "O89": [10.69, 4.52, 6.23], "O90": [0.11, 0.19, 3.27], "O91": [10.96, 1.52, 0.46], "O92": [6.58, 1.87, 3.36], "O93": [1.4, 6.61, 6.29], "O94": [8.47, 5.59, 9.7], "O95": [8.94, 0.54, 5.42], "O96": [2.52, 6.86, 10.29], "O97": [2.85, 9.69, 1.76], "O98": [2.57, 1.3, 7.43], "O99": [10.47, 8.35, 3.78], "O100": [6.9, 7.16, 8.23], "O101": [4.43, 3.36, 4.22], "O102": [6.62, 4.52, 2.99], "O103": [9.51, 8.24, 9.44], "O104": [2.5, 3.84, 6.05], "O105": [8.4, 7.4, 2.43], "O106": [5.84, 8.25, 6.37], "O107": [10.1, 0.73, 8.36], "O108": [1.08, 8.97, 11.05], "O109": [10.76, 3.94, 1.51], "O110": [9.09, 5.32, 3.73], "O111": [4.79, 8.92, 4.29], "H112": [8.76, 8.59, 6.32]}}, "gap_in_hse06_ev": 5.98, "gap_in_r2scan_ev": 4.72, "levels": [{"charges": "+1/0", "above_valence_edge_in_hse06_ev": 4.84, "below_conduction_edge_in_hse06_ev": 1.14, "above_valence_edge_in_r2scan_ev": 3.95, "notes_on_hse06": ["Here the spin changes on the atoms beside the H, and hardly on the H itself."]}, {"charges": "0/−1", "above_valence_edge_in_hse06_ev": 5.27, "below_conduction_edge_in_hse06_ev": 0.71, "above_valence_edge_in_r2scan_ev": 4.47, "notes_on_hse06": ["Here the spin changes on the atoms beside the H, and hardly on the H itself."]}], "vertical_levels": [{"from_charge": "+1", "to_charge": "0", "above_valence_edge_in_hse06_ev": 5.94, "below_conduction_edge_in_hse06_ev": 0.04}, {"from_charge": "0", "to_charge": "+1", "above_valence_edge_in_hse06_ev": 3.63, "below_conduction_edge_in_hse06_ev": 2.35}], "u_by_charge_in_hse06_ev": {"0": 0.43}, "gained_by_the_glass_itself_in_hse06_ev": 0.4, "gained_by_the_glass_itself_in_r2scan_ev": 0.42, "states_in_hse06": [{"charge": "+1", "unpaired_electrons": 0, "lowest_of_the_charges_tried_at_fermi_levels": "below 4.84 eV", "formation_energy_in_hse06_ev": 0.89, "formation_energy_in_r2scan_ev": 1.95, "correction_included_in_hse06_ev": 0.05, "bonds_of_the_added_H": "Al at 1.73, Hf at 2.11 Å", "unpaired_electrons_tried_in_either_method": [0], "starts": {"HSE06": 1, "r²SCAN": 9}, "largest_force_ev_per_angstrom": 0.033, "relaxed_positions_of_atoms_that_moved_over_0.15_angstrom": {"Al4": [7.43, 6.27, 3.34], "Al7": [4.93, 3.26, 10.23], "Al9": [3.57, 5.91, 11.4], "Al11": [4.85, 4.79, 3.16], "Al13": [8.93, 1.49, 7.08], "Al15": [5.9, 8.81, 8.46], "Al16": [3.49, 0.93, 9.22], "Al17": [7.01, 6.55, 6.82], "Al18": [1.95, 2.5, 7.04], "Al19": [4.4, 10.03, 5.82], "Al20": [3.68, 9.64, 3.35], "Al23": [5.31, 7.2, 4.73], "Al25": [7.44, 3.22, 2.31], "Al27": [9.67, 9.59, 4.97], "Al28": [4.95, 1.68, 3.8], "Hf31": [6.66, 10.87, 10.75], "Hf37": [2.13, 3.86, 2.42], "Hf38": [4.53, 4.69, 6.55], "Hf39": [3.13, 7.21, 8.03], "Hf42": [0.59, 6.86, 10.68], "O44": [1.91, 0.06, 9.49], "O47": [3.64, 5.33, 8.15], "O48": [8.92, 2.28, 2.63], "O49": [4.42, 7.57, 0.71], "O50": [1.1, 3.06, 8.47], "O52": [7.03, 9.19, 9.76], "O54": [7.23, 1.46, 7.45], "O55": [7.1, 6.74, 5.06], "O57": [0.79, 1.33, 6.26], "O59": [1.34, 8.29, 8.44], "O62": [5.2, 2.92, 7.18], "O63": [5.42, 2.05, 0.54], "O64": [3.08, 10.72, 4.71], "O65": [8.06, 2.94, 4.99], "O66": [6.78, 4.79, 6.76], "O67": [4.3, 0.46, 2.69], "O68": [4.49, 5.57, 4.67], "O72": [8.47, 10.14, 3.72], "O73": [3.0, 8.92, 6.58], "O75": [4.26, 8.55, 9.05], "O76": [5.67, 9.83, 7.08], "O79": [4.99, 1.0, 5.4], "O80": [3.6, 5.28, 2.06], "O82": [4.41, 10.61, 10.95], "O88": [5.24, 0.94, 8.97], "O92": [6.57, 1.91, 3.18], "O93": [1.65, 6.57, 6.24], "O95": [9.04, 0.71, 5.51], "O96": [2.62, 6.93, 10.19], "O98": [2.96, 1.04, 7.47], "O100": [6.92, 7.38, 8.3], "O101": [4.06, 3.18, 3.39], "O106": [5.05, 6.92, 6.63], "O107": [9.98, 0.61, 8.3], "O111": [4.84, 8.87, 4.51], "H112": [8.89, 8.64, 6.2]}}, {"charge": "0", "unpaired_electrons": 1, "carriers": "on or beside the defect", "lowest_of_the_charges_tried_at_fermi_levels": "above 4.84 eV and below 5.27 eV", "formation_energy_in_hse06_ev": 5.73, "formation_energy_in_r2scan_ev": 5.9, "bonds_of_the_added_H": "Al at 1.69, Hf at 2.06 Å", "atoms_with_most_spin": [{"atom": "Hf40", "spin": 0.62, "from_the_added_atom_angstrom": 2.1, "bonds": "H at 2.06, O at 2.14, O at 2.15, O at 2.23, O at 2.23, O at 2.25 Å"}, {"atom": "H112", "spin": 0.1}], "unpaired_electrons_tried_in_either_method": [1], "starts": {"HSE06": 1, "r²SCAN": 19}, "largest_force_ev_per_angstrom": 0.032, "relaxed_positions_of_atoms_that_moved_over_0.15_angstrom": {"Al4": [7.43, 6.27, 3.34], "Al5": [3.94, 1.17, 1.18], "Al7": [4.92, 3.23, 10.23], "Al11": [4.84, 4.77, 3.16], "Al13": [8.94, 1.51, 7.08], "Al15": [5.84, 8.74, 8.45], "Al16": [3.49, 0.92, 9.22], "Al17": [7.0, 6.55, 6.84], "Al18": [1.96, 2.49, 7.05], "Al19": [4.39, 10.04, 5.85], "Al20": [3.68, 9.64, 3.37], "Al23": [5.33, 7.19, 4.75], "Al24": [1.42, 4.95, 5.51], "Al25": [7.45, 3.22, 2.32], "Al27": [9.68, 9.59, 4.95], "Al28": [4.95, 1.67, 3.81], "Hf37": [2.13, 3.84, 2.39], "Hf38": [4.53, 4.71, 6.57], "Hf39": [3.02, 7.18, 8.05], "Hf40": [10.15, 7.99, 7.53], "O44": [1.9, 0.08, 9.49], "O45": [5.85, 7.04, 2.91], "O47": [3.65, 5.34, 8.18], "O48": [8.92, 2.28, 2.63], "O50": [1.11, 3.08, 8.46], "O51": [11.09, 6.38, 8.75], "O52": [6.94, 9.17, 9.76], "O55": [7.11, 6.71, 5.06], "O57": [0.8, 1.34, 6.25], "O60": [2.53, 2.17, 1.22], "O62": [5.19, 2.93, 7.18], "O63": [5.4, 2.03, 0.55], "O64": [3.09, 10.74, 4.71], "O65": [8.08, 2.97, 4.98], "O66": [6.77, 4.78, 6.77], "O67": [4.33, 0.45, 2.7], "O68": [4.52, 5.56, 4.68], "O72": [8.47, 10.17, 3.71], "O73": [3.0, 8.95, 6.6], "O75": [4.2, 8.52, 9.04], "O76": [5.65, 9.83, 7.12], "O77": [9.76, 9.66, 1.26], "O79": [5.0, 1.0, 5.41], "O80": [3.6, 5.29, 2.07], "O81": [6.97, 6.76, 0.14], "O82": [4.41, 10.58, 10.94], "O87": [8.91, 6.31, 7.06], "O88": [5.24, 1.0, 8.98], "O89": [10.67, 4.7, 6.14], "O92": [6.57, 1.93, 3.2], "O93": [1.95, 6.54, 6.16], "O95": [9.05, 0.73, 5.51], "O98": [2.97, 1.04, 7.47], "O100": [6.87, 7.31, 8.37], "O101": [4.06, 3.17, 3.38], "O103": [9.53, 8.26, 9.66], "O104": [2.66, 3.78, 6.06], "O106": [5.09, 6.93, 6.62], "O109": [10.86, 3.87, 1.41], "O111": [4.83, 8.86, 4.54], "H112": [8.86, 8.62, 6.06]}}, {"charge": "−1", "unpaired_electrons": 0, "carriers": "on or beside the defect", "lowest_of_the_charges_tried_at_fermi_levels": "above 5.27 eV", "formation_energy_in_hse06_ev": 11.01, "formation_energy_in_r2scan_ev": 10.36, "correction_included_in_hse06_ev": 0.17, "bonds_of_the_added_H": "Al at 1.71, Hf at 2.05 Å", "shortest_new_or_shortened_unbridged_contacts_between_the_films_cations": ["Al24–Hf40 at 3.01 Å"], "other_minima": [{"uncorrected_energy_over_this_in_hse06_ev": 0.07, "unpaired_electrons": 2, "carriers": "some trapped elsewhere in the film"}, {"uncorrected_energy_over_this_in_hse06_ev": 0.12, "unpaired_electrons": 0}], "unpaired_electrons_tried_in_either_method": [0, 2], "starts": {"HSE06": 3, "r²SCAN": 29}, "largest_force_ev_per_angstrom": 0.03, "relaxed_positions_of_atoms_that_moved_over_0.15_angstrom": {"Al2": [2.07, 8.09, 5.42], "Al4": [7.44, 6.25, 3.37], "Al7": [4.91, 3.24, 10.23], "Al8": [5.49, 1.16, 7.14], "Al11": [4.87, 4.81, 3.18], "Al12": [7.97, 7.52, 9.83], "Al13": [8.9, 1.46, 7.08], "Al15": [5.92, 8.72, 8.36], "Al16": [3.44, 0.98, 9.18], "Al17": [7.07, 6.51, 6.81], "Al18": [1.73, 2.59, 6.99], "Al19": [4.4, 10.08, 5.83], "Al20": [3.69, 9.65, 3.35], "Al23": [5.39, 7.23, 4.78], "Al24": [1.28, 5.2, 5.68], "Al25": [7.42, 3.2, 2.31], "Al27": [9.73, 9.57, 4.89], "Al28": [4.94, 1.7, 3.81], "Hf32": [8.82, 4.53, 5.55], "Hf33": [10.14, 10.66, 10.48], "Hf37": [2.13, 3.85, 2.49], "Hf38": [4.43, 4.74, 6.57], "Hf39": [3.19, 7.19, 8.08], "Hf40": [10.43, 7.68, 7.16], "O44": [1.96, -0.03, 9.44], "O47": [3.82, 5.36, 8.31], "O48": [8.9, 2.25, 2.63], "O50": [1.06, 3.05, 8.55], "O51": [11.02, 6.37, 8.72], "O52": [6.93, 9.21, 9.73], "O54": [7.19, 1.48, 7.44], "O55": [7.15, 6.81, 5.05], "O57": [0.72, 1.26, 6.24], "O58": [4.96, 4.89, 10.94], "O59": [1.33, 8.2, 8.31], "O61": [0.56, 8.87, 6.04], "O62": [5.17, 2.97, 7.15], "O63": [5.41, 2.06, 0.57], "O64": [3.1, 10.74, 4.69], "O65": [8.12, 2.86, 5.04], "O66": [6.81, 4.77, 6.71], "O67": [4.33, 0.47, 2.7], "O68": [4.65, 5.59, 4.71], "O73": [3.08, 9.04, 6.63], "O75": [4.34, 8.49, 9.09], "O76": [5.64, 9.9, 7.13], "O77": [9.77, 9.68, 1.3], "O79": [4.98, 1.03, 5.41], "O80": [3.58, 5.3, 2.12], "O82": [4.41, 10.61, 10.94], "O83": [8.78, 3.27, 7.53], "O88": [5.2, 1.09, 8.99], "O89": [10.75, 4.36, 6.21], "O91": [10.87, 1.39, 0.48], "O92": [6.56, 1.92, 3.21], "O93": [2.55, 6.52, 6.14], "O95": [9.02, 0.63, 5.54], "O98": [2.86, 1.15, 7.46], "O99": [10.48, 8.45, 3.65], "O100": [7.16, 7.46, 8.23], "O101": [4.05, 3.21, 3.43], "O103": [9.54, 8.39, 9.9], "O106": [5.21, 7.01, 6.7], "O107": [9.96, 0.58, 8.3], "O109": [10.85, 3.83, 1.45], "O111": [4.83, 8.88, 4.54], "H112": [8.97, 8.54, 6.01]}}]}